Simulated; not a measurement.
{"formula": "Pt3Cd2Ga", "space_group": "R-3m", "property": "Bader charges", "method": {"name": "r²SCAN, with Bader's analysis of the density", "program": "our DFT code", "known_error": "In our tests on over 100 crystals, our DFT code's and VASP's mean charges of an element differed by 0.01 e in the median, and by about 0.3 e at most, in perchlorates, where our DFT code's match a calculation with all the electrons."}, "notes": ["A Bader charge is not an oxidation state: in a salt it's usually smaller, and in an alloy it also counts how the atoms share the space.", "Our own script averages the atoms' charges, and gives any maximum of the density on a bond between two like atoms of a non-metal or metalloid to those atoms.", "Electrons between the atoms, as in an electride, count as an atom's unless the density has a maximum there.", "The values leave out spin–orbit coupling."], "structure": {"cell": {"a": 5.517, "c": 11.689}, "sites": [["Pt", "9d", 0.5, 0, 0.5], ["Cd", "6c", 0, 0, 0.3773], ["Ga", "3a", 0, 0, 0]], "relaxed_in": "r²SCAN", "starting_structure": "a calculated one from the Alexandria database"}, "values": {"mean_charges_e": {"Pt": -0.69, "Cd": 0.66, "Ga": 0.74}, "mean_basin_volumes_Å3": {"Pt": 19.6, "Cd": 16.2, "Ga": 11.5}}, "ground_state": {"method": "r²SCAN", "program": "our DFT code", "energy_above_hull_meV_per_atom": 0, "magnetic_order": "none"}, "run_times": {"this_property": ["Our DFT code, r²SCAN single point with Bader charges (6 atoms, 10×10×10 k-mesh): 30 s on 4 vCPUs (Intel Xeon)."]}}